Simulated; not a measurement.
{"formula": "YScCu2Sn2", "space_group": "P3m1", "property": "plasma frequency and Fermi velocity", "method": {"name": "r²SCAN", "program": "The DFT code and BoltzTraP2 26.3.1", "known_error": "In our tests on 28 metals, its plasma frequencies missed the measured ones by 13% in the median and were mostly too high, most of all in the magnets Fe and FeSn, at 1.7 and 2.6 times the measured."}, "notes": ["BoltzTraP2 interpolated the bands from 211 irreducible k-points. The sums over the Fermi surface are at 300 K, without spin–orbit coupling. The plasma frequency is Drude's, unscreened. All electrons are taken to have one mean free path λ, which isn't calculated. Correlations that make electrons heavier are left out."], "values": {"plasma_frequency_eV": 1.98, "rms_fermi_velocity_1e5_m_per_s": 4.68, "resistivity_times_mean_free_path_1e-16_ohm_m2": 65.0, "lowest_plasma_frequency_eV": 1.33, "highest_plasma_frequency_eV": 2.23, "resistivity_times_mean_free_path_along_best_axis_1e-16_ohm_m2": 52.6, "resistivity_times_mean_free_path_along_worst_axis_1e-16_ohm_m2": 123}, "structure": {"cell": {"a": 4.441, "c": 7.124}, "sites": [["Y", "1a", 0, 0, 0], ["Sc", "1a", 0, 0, 0.4989], ["Cu", "1b", "1/3", "2/3", 0.3374], ["Cu", "1c", "2/3", "1/3", 0.8149], ["Sn", "1b", "1/3", "2/3", 0.7194], ["Sn", "1c", "2/3", "1/3", 0.2417]], "relaxed_in": "r²SCAN", "starting_structure": "a calculated one from the Open Quantum Materials Database"}, "ground_state": {"method": "r²SCAN", "program": "dft", "energy_above_hull_meV_per_atom": 18, "magnetic_order": "none"}, "notes_on_the_results": {"notes": ["The plasma frequency is 2.23 eV in the ab plane and 1.33 along c, with a root mean square of 1.98. On their own k-mesh, these sums have 0.14 states per eV and atom at the Fermi level.", "The resistivity times λ is 52.6 × 10⁻¹⁶ Ω m² in the ab plane and 123 along c, with a harmonic mean of 65.0."]}, "run_times": {"this_property": ["r²SCAN single point with band energies, 2 runs (6 atoms, 450 k-points): 21 s (bands at 82 k-points) and 37 s (bands at 211 k-points) on 4 vCPUs (AMD EPYC).", "r²SCAN single point with band energies (6 atoms, 450 k-points, bands at 320 k-points): 12 s on 16 vCPUs (AMD EPYC).", "BoltzTraP2, band interpolation and Boltzmann transport, 2 runs (6 atoms, 4 bands): 3 s (82 irreducible k-points) and 4 s (211 irreducible k-points) on 4 vCPUs (AMD EPYC).", "Together these used 7.5 vCPU-minutes."]}}